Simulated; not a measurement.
{"formula": "SrCO3", "space_group": "Pnma", "property": "large polarons", "method": {"name": "r²SCAN, by Fröhlich's model and Feynman's solution of it, from the band masses, the Born charges and the vibrations at Γ", "program": "dft", "known_error": "In our tests on six simple semiconductors and halides, the electrons' coupling lay within 20% of the value that follows from measurements in five (listed by Devreese, arXiv:cond-mat/0004497) and was half of it in CuCl (whose measured phonon we took from memory), and holes, edges of d or f bands and compounds of Pb, Bi or Po weren't tested."}, "notes": ["Masses are in electron masses, at the polar phonons' energy from each band edge, and α is the Fröhlich coupling. The model leaves out short-range forces, which can trap a carrier whatever its α.", "Here k is in the reciprocal vectors of the cell that is given.", "The remaining notes are on the crystal's structure and ground state.", "The gap in r²SCAN is typically 20 to 30% too narrow, by our tests."], "caution": "Some of these results are doubtful; see the notes after them.", "structure": {"cell": {"a": 5.987, "b": 5.114, "c": 8.434}, "sites": [["Sr", "4c", 0.2434, 0.25, 0.0837], ["C", "4c", 0.087, 0.25, 0.7416], ["O", "4c", 0.0963, 0.25, 0.5894], ["O", "8d", 0.0876, 0.0321, 0.8183]], "relaxed_in": "r²SCAN", "starting_structure": "a measured one from the Crystallography Open Database"}, "values": {"electron_frohlich_coupling": 4.23, "electron_polaron_binding_meV": 215, "electron_polaron_mass_m_e": 2.8, "hole_frohlich_coupling": 7.05, "hole_polaron_binding_meV": null, "hole_polaron_mass_m_e": null, "mean_longitudinal_polar_phonon_meV": 48}, "ground_state": {"method": "r²SCAN", "program": "dft", "energy_above_hull_meV_per_atom": 0, "magnetic_order": "none"}, "notes_on_the_results": {"notes": ["ε∞ is 2.64 and ε₀ is 7.11, and 1/ε∞ − 1/ε₀, as a mean over directions, is 0.238. The longitudinal polar modes that screen most lie between 35 and 191 meV. One mean stands for them only roughly.", "Electrons, at Γ: the conductivity mass is 1.0, and α uses ⟨√m⟩² = 1.0. Summed over the polar modes, α is 4.23, and with a mean phonon of 48 meV the length √(ħ/2mω) is 8.9 Å. The polaron is bound by 215 meV, and its mass is 2.8.", "Holes, at the zone-boundary point k = (0.5, 0, 0): the conductivity mass is 2.2, and α uses ⟨√m⟩² = 2.6, over 2 bands. Summed over the polar modes, α is 7.05, and with a mean phonon of 46 meV the length √(ħ/2mω) is 5.6 Å. The polaron is bound by 379 meV, and its mass is 120. With the band's anisotropy, the coupling is taken to add to the polaron's mass as α = 8.74 would in a round band. The bands' mixing, which is left out, would make the polaron heavier. By direction and band, the masses run from about 1.3 to 14 or more, so one mass stands for them only roughly. The polaron's binding and mass count as no value, since so strongly coupled a carrier may well trap itself and hop, which a large polaron's model doesn't describe. At Γ the valence bands are within 0.03 eV of this edge, which a parabola with that conductivity mass wouldn't be, so the holes' values are rough."]}, "run_times": {"this_property": ["r²SCAN DFPT Γ-point phonons, permittivity and Born charges with their ground state (20 atoms, 36 k-points, further k-points of its own for the field's response): 32 s on 16 vCPUs (AMD EPYC).", "r²SCAN single point with band energies, 2 runs (20 atoms, 36 k-points, bands at 56 k-points): 5 to 8 s each on 16 vCPUs (AMD EPYC).", "r²SCAN single point with band energies, 2 runs (20 atoms, 36 k-points, bands at 7 k-points): 7 to 9 s each on 4 vCPUs (AMD EPYC).", "Together these used 13 vCPU-minutes."]}}